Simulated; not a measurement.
{"formula": "C12H6Li2O4", "space_group": "P2_1/c", "property": "effective masses", "method": {"name": "r²SCAN+rVV10 without spin–orbit coupling or phonons, as the bare bands' conductivity masses, averaged over each edge's carriers at 300 K", "program": "The DFT code and BoltzTraP2 26.3.1"}, "notes": ["A carrier's mass is the harmonic mean over directions.", "The distance to the next band is the least at one k-point, among the states within 0.1 eV of the edge.", "Values are capped at 50 mₑ. A heavier mass is only rough, and the interpolation's noise can make it far too light.", "Coordinates of k are in the reciprocal axes of the conventional cell.", "The remaining notes are on the crystal's structure and ground state.", "The gap in r²SCAN+rVV10 is typically 20 to 30% too narrow, by our tests."], "caution": "Some of these results are doubtful; see the notes after them.", "structure": {"cell": {"a": 10.192, "b": 5.347, "c": 8.355, "beta": 100.76}, "sites": [["Li", "4e", 0.014, 0.1144, 0.147], ["H", "4e", 0.2732, 0.1774, 0.208], ["H", "4e", 0.2979, 0.6449, 0.4416], ["H", "4e", 0.497, 0.0545, 0.1673], ["C", "4e", 0.1401, 0.611, 0.1127], ["C", "4e", 0.2713, 0.5258, 0.0759], ["C", "4e", 0.3281, 0.2032, 0.6391], ["C", "4e", 0.3415, 0.6792, 0.9892], ["C", "4e", 0.4533, 0.2288, 0.1177], ["C", "4e", 0.4711, 0.6146, 0.9668], ["O", "4e", 0.0776, 0.0351, 0.6913], ["O", "4e", 0.1005, 0.6716, 0.5683]], "relaxed_in": "r²SCAN+rVV10", "starting_structure": "a measured one from the Crystallography Open Database"}, "values": {"electron_mass_mₑ": 3.0, "electron_masses_by_direction_mₑ": {"along b": 2.0, "at 10° from a": 2.6, "at 10° from the normal to the ab plane": 9.2}, "electron_density_of_states_mass_mₑ": 5.8, "effective_density_of_conduction_states_at_300_K_per_cm3": 3.5e+20, "conduction_bottom_at": "near k = (0.5, 0.37, −0.02)", "distance_to_the_next_conduction_band_eV": 0.0, "hole_mass_mₑ": 3.5, "hole_masses_by_direction_mₑ": {"along b": 1.4, "along c": 5.9, "normal to the bc plane": "over 50"}, "hole_density_of_states_mass_mₑ": 8.0, "effective_density_of_valence_states_at_300_K_per_cm3": 5.7e+20, "valence_top_at": "zone-boundary point k = (0.5, 0.5, −0.5)", "distance_to_the_next_valence_band_eV": 0.0}, "ground_state": {"method": "r²SCAN+rVV10", "program": "dft", "energy_above_hull_meV_per_atom": 140, "magnetic_order": "none"}, "notes_on_the_results": {"notes": ["Holes, whose edge lies at the zone-boundary point k = (0.5, 0.5, −0.5): 1.44 mₑ along b, 5.86 along c and over 560 normal to the bc plane, with a harmonic mean of 3.45. Their density-of-states mass, with all bands and valleys, is 8.01 mₑ. Two bands meet at the edge.", "The remaining notes are on the crystal's structure and ground state.", "Its volume ends 5% smaller than in the measured structure from which it began."], "on_the_method": {"known_error": "We have no test on bands as narrow as its electrons' and holes', whose masses depend strongly on the functional, and whose real carriers often hop as small polarons."}}, "run_times": {"this_property": ["r²SCAN+rVV10 single point with band energies, 7 runs (48 atoms, 24 k-points): from 7 s (bands at 2 k-points) to 33 s (bands at 320 k-points) on 16 vCPUs (AMD EPYC), summing to 2.7 min.", "BoltzTraP2, band interpolation and Boltzmann transport (48 atoms, 4 bands, 669 irreducible k-points): 21 s on 4 vCPUs (AMD EPYC).", "Together these used 45 vCPU-minutes."]}}